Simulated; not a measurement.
{"formula": "Mn3Ir", "space_group": "Pmmn", "property": "electric field gradients and quadrupole couplings", "method": {"name": "r²SCAN", "program": "dft", "known_error": "These runs use the DFT code's usual PAW data, as the ground state did."}, "notes": ["The gradients are for atoms at rest. Vzz is the tensor's principal value of largest size. A coupling is the size of eQVzz/h, for the isotope's tabulated quadrupole moment Q (Stone, IAEA, INDC(NDS)-0833, 2021). A site's number counts its element's sites in the structure's order.", "Spin–orbit coupling is left out, which can move the gradients at and beside Ir. In our tests it moved some heavy elements' by next to nothing, and Bi's in Bi₂Se₃ by over half.", "The gradients are those of the magnetic state, whose order, uneven filling of the orbitals or slight distortion can give a site a gradient or an asymmetry that the structure's symmetry forbids. Where it makes a site's atoms differ, the largest is given. An NQR line leaves out the hyperfine field of that order, which would split it.", "The remaining notes are on the crystal's structure and ground state.", "r²SCAN can give a metal moments that are too large, or that the real one lacks, and can choose the wrong order.", "r²SCAN's large moments on Mn made several metals' volumes over 5% too large in our tests."], "caution": "Some of these results are doubtful; see the notes after them.", "values": {"sites": {"Mn1": {"Vzz_1e21_V_per_m2": 1.54, "asymmetry": 0.65, "isotope": "55Mn", "quadrupole_coupling_size_MHz": 12.3, "highest_NQR_line_MHz": 3.44}, "Mn2": {"Vzz_1e21_V_per_m2": 1.45, "asymmetry": 0.36, "isotope": "55Mn", "quadrupole_coupling_size_MHz": 11.6, "highest_NQR_line_MHz": 3.4}, "Ir": {"Vzz_1e21_V_per_m2": 9.3, "asymmetry": 0.33, "Vzz_axis": "along b (towards a neighbouring Mn)", "isotope": "191Ir", "quadrupole_coupling_size_MHz": 184, "highest_NQR_line_MHz": 93.5}}}, "structure": {"origin_choice": 2, "cell": {"a": 4.406, "b": 5.495, "c": 4.686}, "sites": [["Mn", "2a", 0.25, 0.25, 0.1562], ["Mn", "4e", 0.25, 0.5022, 0.6808], ["Ir", "2b", 0.25, 0.75, 0.1906]], "relaxed_in": "r²SCAN", "starting_structure": "a calculated one from the Alexandria database"}, "ground_state": {"method": "r²SCAN", "program": "dft", "energy_above_hull_meV_per_atom": 21, "magnetic_order": "ferrimagnetic"}, "notes_on_the_results": {"notes": ["By Löwdin's projections in the DFT code, Ir's d orbitals hold 8.26 electrons, and dxy + dx²−y² − (dxz + dyz)/2 − dz² is +0.01, with z along the axis of Vzz. These counts move charge from anions to cations, so they compare only between sites with like neighbours, and to about 0.03 electron. A positive imbalance makes Vzz more positive, but uneven p orbitals, which aren't counted, often outweigh it.", "The gradient at Ir is less sure than the known error says.", "At Mn1 and Mn2, a coarser mesh of k-points may change the gradient by up to a quarter, or by 0.04 × 10²¹ V/m² where it is small.", "The remaining notes are on the crystal's structure and ground state.", "The crystal lies 21 meV per atom above another structure of this formula, one built by analogy with a form of Re₃Ir, in space group Pm-3m.", "A non-collinear magnetic order, of which none was calculated, is likely to be lower."]}, "run_times": {"this_property": ["r²SCAN single point with electric field gradients (8 atoms, 3,432 k-points, spin-polarised): 56 s on 16 vCPUs (Intel Xeon).", "r²SCAN single point with electric field gradients on a coarser k-mesh as a check (8 atoms, 1,600 k-points, spin-polarised): 57 s on 16 vCPUs (Intel Xeon).", "r²SCAN single point (8 atoms, 784 k-points, spin-polarised): 27 s on 16 vCPUs (AMD EPYC).", "Together these used 37 vCPU-minutes."]}}